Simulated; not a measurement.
{"formula": "BaZrS3", "space_group": "Pm-3m", "property": "spin–orbit splittings at the band edges", "method": {"name": "r²SCAN with spin–orbit coupling", "program": "dft", "known_error": "In our tests on 11 semiconductors with no atom heavier than tellurium, r²SCAN's split-off energies were typically 5% under the measured ones (in Carrier and Wei, arXiv:cond-mat/0403409), while its gaps are usually too narrow, and its spin splittings have had only one test against measurement (Sakano et al., arXiv:1205.3005)."}, "notes": ["The bands, and so the gap, were made self-consistent with spin–orbit coupling, with no atom moved.", "The crystal has an inversion, which with time reversal keeps every level twofold, so no band's spins are split."], "caution": "The crystal's structure or ground state is in some doubt; see the notes after the results.", "values": {"r²SCAN_gap_without_the_coupling_eV": 0.79, "r²SCAN_gap_with_the_coupling_eV": 0.75, "valence_top_at": "R", "conduction_bottom_at": "Γ", "valence_spin_splitting_meV": 0, "valence_spin_splitting_coefficient_α_eV_Å": 0, "conduction_split_off_energy_eV": 0.062, "conduction_spin_splitting_meV": 0, "conduction_spin_splitting_coefficient_α_eV_Å": 0}, "measured": ["Measured on BaZrS3 (orthorhombic perovskite, Pnma): band gap 1.96 eV (single crystal, 80 K, photoluminescence).", "Measured on BaZrS3 (distorted perovskite, Pnma): band gap 1.85 eV (ceramic, optical measurement).", "Measured on BaZrS3 (distorted perovskite, Pnma): band gap 1.83 eV (powder, diffuse reflectance and transmittance)."], "structure": {"cell": {"a": 5.013}, "sites": [["Ba", "1a", 0, 0, 0], ["Zr", "1b", 0.5, 0.5, 0.5], ["S", "3c", 0, 0.5, 0.5]], "relaxed_in": "r²SCAN+rVV10", "starting_structure": "a calculated one from the Alexandria database"}, "ground_state": {"method": "r²SCAN+rVV10", "program": "dft", "energy_above_hull_meV_per_atom": 36, "magnetic_order": "none"}, "notes_on_the_results": {"notes": ["Without the coupling, the valence edge at R has three levels within 1.0 meV. With it, the second pair of levels there lies under 1 meV lower than the first, and the third 46 meV lower. The closest fit to one threefold level has a split-off energy of 46 meV. That doesn't count as a value, since unrelated levels can fit so small an energy by chance.", "Without the coupling, the conduction edge at Γ has three levels within 1.0 meV. With it, the second pair of levels there lies under 1 meV higher than the first, and the third 62 meV higher. That fits one threefold level which the crystal field has split, with a split-off energy of 62 meV, though the levels' orbitals weren't examined.", "The remaining notes are on the crystal's structure and ground state.", "The crystal's relaxation began in space group Amm2 with 5 atoms in the primitive cell, and ended within 0.03 Å of the higher symmetry of space group Pm-3m.", "The crystal lies 36 meV per atom above another structure of this formula, one from the Materials Project in space group Pnma.", "At its size, the gap in r²SCAN+rVV10 is typically 20 to 40% too narrow, by our tests, and can be under half the real one."]}, "run_times": {"this_property": ["r²SCAN single point, 2 runs (5 atoms): 6 s (96 k-points) and 8 s (288 k-points) on 4 vCPUs (AMD EPYC).", "r²SCAN single point with band energies, 2 runs (5 atoms, 180 k-points): 7 s (bands at 10 k-points) and 14 s (bands at 154 k-points) on 4 vCPUs (AMD EPYC).", "r²SCAN+SOC single point with band energies (5 atoms, 108 k-points, with a search for the band edges over many further k-points): 11 s on 16 vCPUs (AMD EPYC).", "Together these used 5.3 vCPU-minutes."]}}